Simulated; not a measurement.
{"series": "A vacancy of O, in a stack of amorphous HfO₂ between TaN(001) electrodes, by its depth", "what_changes": "its depth", "about": "These values are gathered from the members' own records, and the series may have further members that aren't given here. A pair of members is compared in the methods that have both. The methods disagree on it if two put it in opposite orders, each by more than any stated margin, and it's otherwise too close to tell if one is within that margin. Signs are counted likewise. A percentage is null where the mean size is within the margin. Agreement between methods doesn't show that they're right.", "quantities": [{"quantity": "the formation energy at the electrode's Fermi level, with atoms from their elements, in eV", "methods_and_checks": ["Plane-wave PAW DFT, with waves that fade out about a cutoff of 510 eV and end at 561, a shifted 2×2×1 k-mesh and 0.2 eV of Gaussian smearing, extrapolated to none. The meta-GGA r²SCAN relaxed all the atoms, and so did the screened hybrid HSE06 for a defect that was put over 3.5 Å into the oxide. The other values, with the meta-GGA LAK's and the GGA PBEsol's, are single points on r²SCAN's structures. Each functional's last run had a search for lower electronic states, and a free spin unless a note says otherwise. A hybrid gives the oxide the widest gap of these, and is the least suited to the metal. Against 10 measured barriers for electrons, in stacks with stoichiometric interfaces, HSE06 was 1.34 eV off on average (42% of their size), mostly too low. That failed our check, as it did no better between like cases than predicting no change. Against 8 measured barriers for electrons, in stacks with oxidised interfaces, HSE06 was 0.80 eV off on average (25% of their size), mostly too low. That failed our check, as it did no better between like cases than predicting no change. A defect's shift of the barrier had the measured sign in 9 of 9 cases in HSE06, as a median over sites, though 7 of those medians were under 0.1 eV. No formation energy or size of a shift was checked. The members also differ in their sites' own bonding. The cell is neutral, so any charge on the defect comes from the electrodes, whose Fermi level sets it. Every value is for this cell's 8.0 × 10¹³ defects per cm², with no correction to a lone defect. Inside the oxide that density favours smaller charges, lowers a positive defect's levels and raises a negative one's. No value has vibrations or temperature. "], "members": [{"member": "2.1 Å from the electrode's outer plane at interface 1, where O193 had three Hf and one Ta", "HSE06": 6.15, "LAK": 6.5, "r²SCAN": 6.51, "PBEsol": 6.08}, {"member": "3.8 Å from the electrode's outer plane at interface 1, in the amorphous HfO₂, where O161 had three Hf", "HSE06": 5.81, "LAK": 5.97, "r²SCAN": 6.04}, {"member": "5.7 Å from the electrode's outer plane at interface 1, in the amorphous HfO₂, where O258 had four Hf", "note": "Its charge state is 0 in HSE06, LAK and r²SCAN.", "HSE06": 5.92, "LAK": 6.08, "r²SCAN": 6.21}, {"member": "7.7 Å from the electrode's outer plane at interface 1, in the amorphous HfO₂, where O288 had four Hf", "note": "Its charge state is 0 in HSE06, LAK and r²SCAN. It's only metastable here: a relaxation in which the vacancy hopped or its surroundings rebonded gave a lower formation energy, of about 6.30 eV in r²SCAN. In HSE06 charge +1 is only 0.06 eV higher.", "HSE06": 6.26, "LAK": 6.6, "r²SCAN": 6.57}, {"member": "9.1 Å from the electrode's outer plane at interface 1, in the amorphous HfO₂, where O144 had four Hf", "note": "Its charge state is 0 in HSE06, LAK and r²SCAN.", "HSE06": 6.1, "LAK": 6.12, "r²SCAN": 6.32}, {"member": "7.2 Å from the electrode's outer plane at interface 2, in the amorphous HfO₂, where O141 had three Hf", "note": "Its charge state is 0 in HSE06, LAK and r²SCAN.", "HSE06": 5.77, "LAK": 5.97, "r²SCAN": 6.02}, {"member": "5.7 Å from the electrode's outer plane at interface 2, in the amorphous HfO₂, where O223 had four Hf", "note": "Its charge state is 0 in HSE06, LAK and r²SCAN.", "HSE06": 6.15, "LAK": 6.37, "r²SCAN": 6.44}, {"member": "3.7 Å from the electrode's outer plane at interface 2, in the amorphous HfO₂, where O175 had three Hf", "HSE06": 6.02, "LAK": 6.22, "r²SCAN": 6.29}, {"member": "1.9 Å from the electrode's outer plane at interface 2, where O150 had two Hf and one Ta", "note": "In r²SCAN N2 has left its own site and taken the O's, so the values include that move, and the vacancy is no longer at the place given. In r²SCAN the bonding also changed over 5 Å from the defect (Ta21–O204), which is particular to this model, and the bands' shifts include that dipole. The barrier's shift is this form's, and not the defect's in general. In r²SCAN another form, in which no atom has left its site, is 0.12 eV higher, and at this cell's density shifts it by −0.03 eV instead of +0.22.", "HSE06": 5.35, "LAK": 5.23, "r²SCAN": 5.56, "PBEsol": 5.28}], "agreement": {"margin": 0.05, "all methods": {"on_each_member's_sign": {"agree": 9, "disagree": 0}, "on_each_pair's_order": {"agree": 30, "disagree": 1, "too_close_to_tell": 5}}, "LAK against HSE06": {"on_each_member's_sign": {"agree": 9, "disagree": 0}, "on_each_pair's_order": {"agree": 30, "disagree": 1, "too_close_to_tell": 5}, "mean_difference": 0.17, "mean_absolute_difference_as_percent_of_the_mean_size": 3.3, "mean_absolute_difference_in_changes_between_members_as_percent_of_their_mean_size": 53.2}, "r²SCAN against HSE06": {"on_each_member's_sign": {"agree": 9, "disagree": 0}, "on_each_pair's_order": {"agree": 31, "disagree": 0, "too_close_to_tell": 5}, "mean_difference": 0.27, "mean_absolute_difference_as_percent_of_the_mean_size": 4.5, "mean_absolute_difference_in_changes_between_members_as_percent_of_their_mean_size": 18.3}, "PBEsol against HSE06": {"on_each_member's_sign": {"agree": 2, "disagree": 0}, "on_each_pair's_order": {"agree": 1, "disagree": 0}, "mean_difference": -0.07, "mean_absolute_difference_as_percent_of_the_mean_size": 1.2, "mean_absolute_difference_in_changes_between_members_as_percent_of_their_mean_size": 0.0}}}, {"quantity": "the shift of the electron barrier at the nearer interface, in eV", "methods_and_checks": ["Plane-wave PAW DFT, with waves that fade out about a cutoff of 510 eV and end at 561, a shifted 2×2×1 k-mesh and 0.2 eV of Gaussian smearing, extrapolated to none. The meta-GGA r²SCAN relaxed all the atoms, and so did the screened hybrid HSE06 for a defect that was put over 3.5 Å into the oxide. The other values, with the meta-GGA LAK's and the GGA PBEsol's, are single points on r²SCAN's structures. Each functional's last run had a search for lower electronic states, and a free spin unless a note says otherwise. A hybrid gives the oxide the widest gap of these, and is the least suited to the metal. Against 10 measured barriers for electrons, in stacks with stoichiometric interfaces, HSE06 was 1.34 eV off on average (42% of their size), mostly too low. That failed our check, as it did no better between like cases than predicting no change. Against 8 measured barriers for electrons, in stacks with oxidised interfaces, HSE06 was 0.80 eV off on average (25% of their size), mostly too low. That failed our check, as it did no better between like cases than predicting no change. A defect's shift of the barrier had the measured sign in 9 of 9 cases in HSE06, as a median over sites, though 7 of those medians were under 0.1 eV. No formation energy or size of a shift was checked. The members also differ in their sites' own bonding. The cell is neutral, so any charge on the defect comes from the electrodes, whose Fermi level sets it. Every value is for this cell's 8.0 × 10¹³ defects per cm², with no correction to a lone defect. Inside the oxide that density favours smaller charges, lowers a positive defect's levels and raises a negative one's. No value has vibrations or temperature. "], "members": [{"member": "2.1 Å from the electrode's outer plane at interface 1, where O193 had three Hf and one Ta", "HSE06": 0.07, "LAK": 0.07, "r²SCAN": 0.07, "PBEsol": 0.06}, {"member": "3.8 Å from the electrode's outer plane at interface 1, in the amorphous HfO₂, where O161 had three Hf", "HSE06": -0.05, "LAK": -0.02, "r²SCAN": -0.02}, {"member": "3.7 Å from the electrode's outer plane at interface 2, in the amorphous HfO₂, where O175 had three Hf", "HSE06": -0.01, "LAK": -0.02, "r²SCAN": -0.02}, {"member": "1.9 Å from the electrode's outer plane at interface 2, where O150 had two Hf and one Ta", "note": "In r²SCAN N2 has left its own site and taken the O's, so the values include that move, and the vacancy is no longer at the place given. In r²SCAN the bonding also changed over 5 Å from the defect (Ta21–O204), which is particular to this model, and the bands' shifts include that dipole. The barrier's shift is this form's, and not the defect's in general. In r²SCAN another form, in which no atom has left its site, is 0.12 eV higher, and at this cell's density shifts it by −0.03 eV instead of +0.22.", "HSE06": 0.24, "LAK": 0.23, "r²SCAN": 0.22, "PBEsol": 0.2}], "agreement": {"margin": 0.02, "all methods": {"on_each_member's_sign": {"agree": 2, "disagree": 0, "too_close_to_tell": 2}, "on_each_pair's_order": {"agree": 5, "disagree": 0, "too_close_to_tell": 1}}, "LAK against HSE06": {"on_each_member's_sign": {"agree": 2, "disagree": 0, "too_close_to_tell": 2}, "on_each_pair's_order": {"agree": 5, "disagree": 0, "too_close_to_tell": 1}, "mean_difference": 0.0025, "mean_absolute_difference_as_percent_of_the_mean_size": 13.5, "mean_absolute_difference_in_changes_between_members_as_percent_of_their_mean_size": 13.7}, "r²SCAN against HSE06": {"on_each_member's_sign": {"agree": 2, "disagree": 0, "too_close_to_tell": 2}, "on_each_pair's_order": {"agree": 5, "disagree": 0, "too_close_to_tell": 1}, "mean_difference": 0.0, "mean_absolute_difference_as_percent_of_the_mean_size": 16.2, "mean_absolute_difference_in_changes_between_members_as_percent_of_their_mean_size": 16.8}, "PBEsol against HSE06": {"on_each_member's_sign": {"agree": 2, "disagree": 0}, "on_each_pair's_order": {"agree": 1, "disagree": 0}, "mean_difference": -0.025, "mean_absolute_difference_as_percent_of_the_mean_size": 16.1, "mean_absolute_difference_in_changes_between_members_as_percent_of_their_mean_size": 17.6}}}]}